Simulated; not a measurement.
{"formula": "BaAg2SiSe2S2", "space_group": "C2", "property": "orbital make-up of the electronic states", "method": {"name": "r²SCAN+rVV10, with Löwdin's projections of the states", "program": "our DFT code", "known_error": "In our tests on 61 crystals, our DFT code and VASP agreed within 0.05 eV on a centre and 1 point on a share nine times in ten, but another choice of orbitals often changes a share by 10 to 60% of itself, and typically moves a centre by 0.1 eV, or by 0.3 for an early metal's d and 0.7 for a metal's p."}, "notes": ["Our DFT code projects the states on free atoms' orbitals, made orthogonal by Löwdin's method, and our own script averages over energy, so counts and shares are approximate.", "A shell's centre is the mean energy of the middle 80% of its filled states, over all its element's atoms, and its marks are the means around their 10% and 90% points. Its count includes its share of the bonds, so a formally empty shell has one too.", "Energies are from the valence-band top, and states are counted down to −12 eV, or −17 for Ba 5p, Si 3p, Se 4p and S 3p. A shell may have gaps between its marks, so its centre is a mean and needn't be a level. Weight in a distant band can pull a mark far out, and the centre too.", "The shares of the highest filled and the lowest empty state are means over any states that are degenerate with them. Those within 0.3 eV can differ, since a flatter band nearby can outweigh that state.", "The empty d shell of Ba is projected on for the shares, and not for the counts.", "The d shell of Ba is wide enough to take in part of the neighbours' states, so its weight in the filled states can be too high.", "These states are calculated without spin–orbit coupling, which would split Ba 5p and Se 4p.", "The remaining notes are on the crystal's structure and ground state.", "r²SCAN+rVV10 puts Cu's and Ag's filled d levels too high, so such a compound's gap is typically 0.6 to 1.1 eV too narrow, and can close."], "caution": "Some of these results are doubtful; see the notes after them.", "structure": {"cell": {"a": 10.549, "b": 6.901, "c": 6.897, "beta": 129.69}, "sites": [["Ag", "4c", 0.25, 0, 0.263], ["Ba", "2a", 0, 0.5141, 0], ["Si", "2b", 0, 0.9881, 0.5], ["Se", "4c", 0.1486, 0.1872, 0.8414], ["S", "4c", 0.1537, 0.8131, 0.4725]], "relaxed_in": "r²SCAN+rVV10", "starting_structure": "a calculated one from the Open Quantum Materials Database"}, "values": {"filled_shells": {"Ag 4d": {"electrons_per_atom": 9.9, "centre_eV": -4.03, "lower_mark_eV": -5.2, "upper_mark_eV": -2.4}, "Ba 5p": {"electrons_per_atom": 6.0, "centre_eV": -13.44, "lower_mark_eV": -14.2, "upper_mark_eV": -12.9}, "Si 3p": {"electrons_per_atom": 2.2, "centre_eV": null, "lower_mark_eV": null, "upper_mark_eV": -3.3}, "Se 4p": {"electrons_per_atom": 4.9, "centre_eV": -3.33, "lower_mark_eV": -6.0, "upper_mark_eV": -1.3}, "S 3p": {"electrons_per_atom": 4.9, "centre_eV": -3.79, "lower_mark_eV": -6.5, "upper_mark_eV": -1.6}}, "shares_within_0.3_eV_of_the_valence_band_top_percent": {"Se 4p": 45, "S 3p": 27, "Ag 4d": 24, "Si 3p": 1, "the rest": 3}, "shares_within_0.3_eV_of_the_conduction_band_bottom_percent": {"Ba 5d": 4, "Se 4p": 3, "S 3p": 3, "Ag 4d": 1, "the rest": 89}, "shares_of_the_highest_filled_state_percent": {"Se 4p": 46, "S 3p": 28, "Ag 4d": 24, "the rest": 2}, "shares_of_the_lowest_empty_state_percent": {"Ba 5d": 3, "Ag 4d": 1, "the rest": 95}}, "ground_state": {"method": "r²SCAN+rVV10", "program": "our DFT code", "energy_above_hull_meV_per_atom": 13, "magnetic_order": "none"}, "notes_on_the_results": {"notes": ["Part of Si 3p lies far down, among the s bands, which pull its lower mark down to −14.0 eV, and can pull its centre too, which comes out at −7.58 eV, so neither is given as a value.", "The highest energy at which Ba 5p holds most of the states is −12.72 eV, and the next band begins 4.45 eV above that.", "The rest of the states lies in shells that aren't named, such as most elements' outer s, or in no orbital, as between the atoms. At the conduction-band bottom it is so large that the named shells are a poor description. Most metals' empty p shells aren't projected on, so their neighbours' counts and shares take in part of that weight."]}, "run_times": {"this_property": ["Our DFT code, r²SCAN+rVV10 single point with density of states, 2 runs (8 atoms, 5×5×5 k-mesh, 12×12×12 k-mesh for the density of states): 46 to 48 s each on 16 vCPUs (AMD EPYC).", "Of these, the runs added for the analysis of the shells (methods run: r²SCAN+rVV10) used 12 vCPU-minutes.", "Of these, the runs added for the analysis of the band edges (methods run: r²SCAN+rVV10) used 13 vCPU-minutes.", "A calculation may also rest on runs that weren't added for it."]}}